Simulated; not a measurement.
{"step": "Al(CH3CH(CH2)CH3)Cl* → Al(CH3CH(CH2)CH3)* + Cl*", "abbreviations": {"CH3CH(CH2)CH3": "isobutyl, C4H9"}, "face": "NiAl(110)", "about": "Part of a network of reactions for the thermal atomic layer deposition of NiAl on itself. The slab was cut from the crystal at rev-vdW-DF2's lattice (a = 2.881 Å), and is 6.2 Å thick, with its lowest 50% of atoms held and Al and Ni outermost. In rev-vdW-DF2 it had the lowest surface energy of 8 endings of 5 low-index faces that aren't polar, each in its smallest cell, at chemical potentials midway between those of the film's equilibria with its two neighbouring solids. In rev-vdW-DF2's tests of this slab with Cl, CO and an adatom, a finer k-mesh than the energies' moved an energy of adsorption by up to 0.02 eV (1.2%), a wider cell (where the site was the same) by 0.01 eV (1.1%), and more held layers by 0.04 eV (2.9%), where the percentages are of those energies' mean size.", "method": "Plane-wave PAW DFT in our DFT code. rev-vdW-DF2 made the structures and vibrations, from starts that learned potentials proposed, and r²SCAN+rVV10, optB88-vdW and RPBE are single points on those structures. optB88-vdW is close kin to rev-vdW-DF2, so their agreement shows little, and RPBE has no dispersion, so it binds large fragments too weakly. A star marks what is adsorbed. Each fragment is alone in its cell on a clean face, where a film that grows is crowded and rough. Energies are electronic, with no zero-point energy unless they say so. The slab is Al32Ni32, with its lowest 32 atoms held, in a cell of 0.94 nm² by 25 Å, with a dipole correction. Its k-mesh is 2×2 shifted for structures and 3×3 for energies, which are extrapolated from a Gaussian smearing of 0.2 eV. Each energy had a search for lower electronic states. rev-vdW-DF2's also tested for a magnet, and the other methods have spin only where it found one. Wavenumbers are with the slab held still, so by the reduced mass the stretch of a bond to one of its atoms is too low, by up to about half where that atom is much the lighter. Reactants and products are each at their lowest found, and apart, from runs that aren't among those timed here. Atoms count as bonded within 1.22 times the sum of their covalent radii plus 0.1 Å, and hollows of different stacking aren't told apart.", "search": "The learned potential PET-MAD began 18 scans and 40 guesses with the bonds half made, and refined the lowest, which it also tried at 24 other places. Another learned potential climbed from 32 copies of the lowest tops. DFT tried 3 of the lowest paths, and a lower one may exist. Moves between sites and conformers are taken to be faster than the step. One calculator jumped between all these structures, which is the likely cause of any warning on its trajectory's energy.", "known_errors": ["Against 15 barriers of small molecules on Ru, Rh, Ir and NiAl, derived from measurements (three are those of functionals that match molecular beams, one of them RPBE), the mean absolute error was 0.41 eV (46% of the mean size) in rev-vdW-DF2, 0.50 (55%) in r²SCAN+rVV10, 0.35 (39%) in optB88-vdW and 0.16 (18%) in RPBE. On average rev-vdW-DF2 put the 7 from the gas 0.56 eV (77%) too low, the 5 splittings on the surface 0.29 eV (31%) too low and the 3 recombinations 0.28 eV (22%) too high. In rev-vdW-DF2, 29 differences between them of over 0.2 eV (0.87 on average) were 58% off, and 86% had the right sign. So rev-vdW-DF2 missed our pass mark (0.2 eV and 25%, with differences under 50% off and 85% right in sign). RPBE met it. Trends between faces are barely tested. No measured case had a halogen, a precursor or a large ligand, or was on Mo or a silicide.", "In all 26 whole reactions that were checked against tabulated enthalpies (of metal halides, carbonyls and RuO₄), all four methods put the way from the gaseous precursor to the film too far uphill, by a mean 1.6 to 1.9 eV a molecule (47% to 57% of the mean size). Their spread doesn't show this error, and how it's shared among the steps is unknown.", "A random 162 steps were searched again on PET-MAD alone, about three times as hard and from another seed. In rev-vdW-DF2 its top was over 0.1 eV lower (about 14% of a typical barrier) in 24, and that much higher in 11. Only 10 of the lower ones were converged saddles that lead to the products, and those were at most 0.5 eV lower.", "As a test of the program alone, VASP made r²SCAN+rVV10 single points on the same structures for 1099 steps of smaller fragments without spin. Its barriers differed from our DFT code's by a mean 0.004 eV (0.6% of their mean size), and by at most 0.03."], "outcome": "In DFT a rough band between a minimum of the reactants and one of the products showed no saddle above both, so the top is the highest minimum on it.", "top_above_the_reactants_eV": {"rev-vdW-DF2": 0.42, "r²SCAN+rVV10": 0.34, "optB88-vdW": 0.47, "RPBE": 0.47, "range": "0.13 eV, 31% of their mean size (0.13 eV without RPBE)"}, "reaction_energy_eV": {"rev-vdW-DF2": 0.43, "r²SCAN+rVV10": 0.33, "optB88-vdW": 0.49, "RPBE": 0.43, "range": "0.16 eV, 38% of their mean size (0.16 eV without RPBE)", "signs": "agree"}, "rates": {"about": "By transition-state theory, at kT/h over the highest in free energy of the top and the two sides, with no tunnelling, diffusion or count of equivalent paths. Where two fragments meet, a constant is per site, and is to be multiplied by both coverages. The adsorbate's atoms vibrate harmonically on a rigid slab, with imaginary modes and those under 50 cm⁻¹ raised to that, which understates the entropy of what is loosely bound.", "°C": [200, 300, 400], "forward": {"rev-vdW-DF2_zero_point_change_to_the_top_eV": 0.0, "rev-vdW-DF2_prefactor_over_the_top_at_300_°C_per_s": "1.8e+13", "log10_rate_constant_per_s": {"rev-vdW-DF2": [8.3, 9.2, 9.9], "r²SCAN+rVV10": [9.5, 10.2, 10.7], "optB88-vdW": [7.8, 8.8, 9.5], "RPBE": [8.1, 9.1, 9.8], "range": [1.7, 1.4, 1.2], "range_without_RPBE": [1.7, 1.4, 1.2]}}, "backward": {"rev-vdW-DF2_zero_point_change_to_the_top_eV": 0.0, "rev-vdW-DF2_prefactor_over_the_top_at_300_°C_per_s": "1.9e+13", "log10_rate_constant_per_s": {"rev-vdW-DF2": [13.0, 13.1, 13.1], "r²SCAN+rVV10": [13.0, 13.1, 13.1], "optB88-vdW": [13.0, 13.1, 13.1], "RPBE": [12.8, 13.0, 13.1], "range": [0.2, 0.1, 0.0], "range_without_RPBE": [0.0, 0.0, 0.0]}}}, "in_rev-vdW-DF2": {"apart": {"Al(CH3CH(CH2)CH3)Cl*": "Al to 2 Al and 2 Ni; Cl to 1 Al", "Al(CH3CH(CH2)CH3)*": "Al to 2 Al and 2 Ni", "Cl*": "Cl to 1 Al and 2 Ni"}, "along_the_path": {"before": {"eV_against_the_top_on_the_structures_mesh": -0.38, "parting_Al1–Cl15_Å": 2.28, "bonded": "Al to 2 Al and 2 Ni; Cl to 1 Al"}, "top": {"eV_against_the_top_on_the_structures_mesh": 0.0, "parting_Al1–Cl15_Å": 3.46, "bonded": "Al to 2 Al and 2 Ni; Cl to 1 Al and 2 Ni"}, "after": {"eV_against_the_top_on_the_structures_mesh": 0.0, "parting_Al1–Cl15_Å": 3.46, "bonded": "Al to 2 Al and 2 Ni; Cl to 1 Al and 2 Ni"}}, "at_the_top": {"bonds_to_the_slab_Å": {"Al1–Ni(s)": [2.38, 2.38], "Al1–Al(s)": [2.78, 2.81], "Cl15–Al(s)": [2.35], "Cl15–Ni(s)": [2.59, 2.61]}, "own_bonds_Å": {"Al1–C2": 1.97, "C2–C5": 1.54, "C5–C7": 1.53, "C5–C11": 1.53}, "bader_charge_e": 0.17, "bader_charges_e": {"Al1": 1.57, "C2": -0.69, "C5": 0.09, "C7": 0.02, "C11": 0.02, "Cl15": -0.72}, "work_function_eV": {"clean": 4.89, "with_it": 4.42}, "d_band_centre_of_the_bonded_atoms_when_clean_eV": -1.53, "largest_move_of_a_slab_atom_Å": 0.11, "wavenumbers_cm-1": "42 47 55 58 70 83 91 164 168 208 223 236 269 340 365 484 601 634 788 898 940 945 993 1000 1151 1162 1177 1287 1313 1348 1364 1384 1426 1437 1443 1452 2881 2910 2910 2917 2951 2977 2982 3005 3007", "structure_Å": "Al1 0.00 0.00 1.80; C2 0.01 0.06 3.77; H3 1.07 -0.01 4.08; H4 -0.32 1.07 4.05; C5 -0.83 -1.00 4.51; H6 -0.72 -0.83 5.59; C7 -0.34 -2.42 4.21; H8 0.73 -2.53 4.44; H9 -0.90 -3.17 4.78; H10 -0.48 -2.66 3.14; C11 -2.32 -0.86 4.18; H12 -2.50 -1.07 3.11; H13 -2.93 -1.57 4.76; H14 -2.69 0.15 4.38; Cl15 2.83 -2.00 1.84; Al(s) -1.69 1.20 -0.04; Al(s) 1.72 -1.20 -0.07; Ni(s) -0.77 -1.17 -0.12; Ni(s) 0.85 1.13 -0.11; Ni(s) 4.28 -1.17 -0.17; Ni(s) 2.54 -3.63 -0.17"}}, "notes": ["Another path has a saddle in rev-vdW-DF2, at +0.01 eV from this top."], "run_times": ["a search for a fragment's poses with the learned potential PET-MAD (79 atoms): 780 s on 16 vCPUs (AMD EPYC).", "a search for a step's saddles with the learned potential PET-MAD (79 atoms): 352 s on 16 vCPUs (Intel Xeon).", "rev-vdW-DF2 search for a saddle and its ends in our DFT code, with the learned potential PET-MAD choosing the steps, 2 runs (79 atoms): 136 to 1,153 s each on 16 vCPUs (AMD EPYC, Intel Xeon).", "rev-vdW-DF2 relaxation of a slab in our DFT code (64 atoms): 23 s on 16 vCPUs (AMD EPYC).", "rev-vdW-DF2 single point on a slab in our DFT code, with a search for lower electronic states, 3 runs (64 to 79 atoms): 12 to 184 s each on 16 vCPUs (AMD EPYC).", "r²SCAN+rVV10 single point on a slab in our DFT code, with a search for lower electronic states, 2 runs (64 to 79 atoms): 68 to 347 s each on 16 vCPUs (AMD EPYC, Intel Xeon).", "optB88-vdW single point on a slab in our DFT code, with a search for lower electronic states, 2 runs (64 to 79 atoms): 25 to 50 s each on 16 vCPUs (AMD EPYC, Intel Xeon).", "RPBE single point on a slab in our DFT code, with a search for lower electronic states, 2 runs (64 to 79 atoms): 17 to 31 s each on 16 vCPUs (AMD EPYC).", "searches for saddles and their ends with a learned potential, and not DFT (79 atoms): 19 s on one shared H100.", "rev-vdW-DF2 force constants of an adsorbate by finite differences in our DFT code, 3 runs (79 atoms): 422 to 838 s each on 16 vCPUs (Intel Xeon)."]}